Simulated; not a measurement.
{"formula": "MnGa2S4", "space_group": "Pm", "property": "magnetocrystalline anisotropy and orbital moments", "method": {"name": "r²SCAN with spin–orbit coupling, in the projected form, by second variation", "program": "dft", "known_error": "On insulators with first-row d³ or high-spin d⁵ ions in our tests, it missed the measured anisotropy by up to 0.35 meV per magnetic atom. On eight of those in the DFT code, second variation missed by up to 0.13 meV, which was half of that crystal's measured value, and gave the wrong sign for one with a tiny anisotropy. r²SCAN has no unique form for spins that can tilt. On 60 random magnets with small cells, in the DFT code but with older PAW data and coarser k-meshes, the spin–orbit part in its multicollinear form, which we trust less, differed from the projected form's by a median of 21%, and had the other sign for 6. In the projected form, second variation came within 10% of self-consistent runs for 56 of the 58 of those that had both."}, "notes": ["The anisotropy is for 0 K, and includes the dipolar energy. We haven't tested the orbital moments against measurements.", "The remaining notes are on the crystal's structure and ground state.", "r²SCAN can choose the wrong magnetic order, or give one to a crystal that really has none."], "caution": "Some of these results are doubtful; see the notes after them.", "values": {"anisotropy_constant_MJ_per_m3": 0.05, "anisotropy_energy_meV_per_magnetic_atom": 0.048, "easy_axis": "[1 0 −0.35]", "hard_axis": "b", "direction_is_clear_of_the_known_error": false, "orbital_moments_μB": {"spins along [1 0 −0.35]": {"Mn": 0.005}, "spins along [0.41 0 1]": {"Mn": 0.004}}}, "structure": {"cell": {"a": 6.178, "b": 3.668, "c": 6.749, "beta": 89.73}, "sites": [["Mn", "1a", 0, 0, 0], ["Ga", "1b", 0.0244, 0.5, 0.484], ["Ga", "1b", 0.4738, 0.5, 0.7949], ["S", "1a", 0.3898, 0, 0.9881], ["S", "1a", 0.8683, 0, 0.3342], ["S", "1b", 0.3813, 0.5, 0.4818], ["S", "1b", 0.8624, 0.5, 0.8045]], "relaxed_in": "r²SCAN", "starting_structure": "a calculated one from the Materials Project"}, "ground_state": {"method": "r²SCAN", "program": "dft", "energy_above_hull_meV_per_atom": 50, "magnetic_order": "antiferromagnetic"}, "notes_on_the_results": {"notes": ["In the calculated order, spins are opposed in all of the Mn–Mn pairs at 3.67 Å. The real crystal's pattern can be another.", "Spin–orbit coupling is added to the collinear state by second variation. In r²SCAN the spin moments within atomic spheres are Mn ±4.15 μB. Without spin–orbit coupling, and on a rough k-mesh, the gap is about 1.5 eV.", "The easiest direction comes out as [1 0 −0.35]. Spins along [0.41 0 1] cost 0.048 meV per magnetic atom more, and along b, the hardest, 0.067. The barrier between the first two is K = 0.050 MJ/m³, to within about 0.001 from the k-points and their smearing. K is less than semilocal functionals usually miss by in an insulator, so which direction is easier isn't settled.", "In meV per magnetic atom, the energy along [0.41 0 1] less that along [1 0 −0.35] is made of +0.044 from spin–orbit coupling in second variation and +0.004 from the dipolar fields between the atoms (without a sample's shape). Half the change in each element's spin–orbit energy is Mn +0.031, Ga +0.006, S +0.007. That splits what two elements cause together equally between them, and would add up to the first part if second order were exact.", "Orbital moments are means over a site's atoms, projected on orthogonalised (Löwdin) atomic orbitals, in second variation, and positive where parallel to the atom's spin.", "The dipolar part is summed over the spin density of the run without spin–orbit coupling. It leaves out each atom's field on itself, taking an atom to be all the points that lie nearest to it. With touching spheres as the atoms, it would be +0.006 meV per magnetic atom, in place of +0.004.", "In its projected form, r²SCAN sees the spin density only along the direction that is being tested, so a tilt of the spins away from that direction has no exchange field.", "The finest k-mesh has 288 points, with a smearing of 0.05 eV. The directions are compared by their free energies at that smearing. The PAW data and the cutoff, of 528 eV, are the defaults of the DFT code.", "The remaining notes are on the crystal's structure and ground state.", "The crystal lies 50 meV per atom above another structure of this formula, one from the Materials Project in space group I-4.", "Without a U, the gap in r²SCAN of a compound with moments on an open d shell can be several times too narrow."]}, "run_times": {"this_property": ["r²SCAN single point (14 atoms, 36 k-points, spin-polarised): 16 s on 4 vCPUs (Intel Xeon).", "NumPy and SciPy, dipolar sum over the spin density: 7 s on 4 vCPUs (Intel Xeon).", "r²SCAN single point with force-theorem magnetic anisotropy, continued from the converged state (14 atoms, 36 k-points, 288-point k-mesh for the non-self-consistent bands, spin-polarised): 3.4 min on 4 vCPUs (Intel Xeon).", "Together these used 15 vCPU-minutes."]}}